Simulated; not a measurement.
{"formula": "LiFeWO4Cl", "space_group": "P2_1/m", "property": "magnetic ordering temperature, exchange couplings and magnons", "method": {"name": "r²SCAN+U (U = 2.5 eV on Fe and 3 eV on W) fit to collinear orders' energies, with a classical Monte Carlo", "program": "The DFT code and UppASD 6.0.2", "known_error": "On oxides and fluorides with a U it was mostly too low, and came within a quarter of the measured ordering temperature for 7 of 9 in our first test but only 1 of 11 in a second, where it gave 0.1 to 2 times the measured one, and it was far too high for a ferromagnetic iodide."}, "notes": ["The couplings are from the energies of collinear orders, with the relaxed crystal held. 17 runs were made, in cells of up to 32 atoms. The k-meshes have 24 to 40 points.", "The magnons are from linear spin-wave theory without anisotropy.", "The Curie–Weiss temperature is much rougher than an ordering temperature, and can have the wrong sign where couplings compete.", "A coupling's neighbours are the number of such pairs that an atom of its first site has, on average.", "With the same couplings, quantum spins S would have mean-field and Curie–Weiss temperatures (S + 1)/S times as large as these classical ones.", "With a U the couplings and magnons may still be too strong. Classical spins order too low, which can hide that in the temperature.", "The values leave out spin–orbit coupling.", "The remaining notes are on the crystal's structure and ground state.", "In our tests on oxides, the gap in r²SCAN with a U missed measured ones by 0.5 eV on average, and was about as often too wide as too narrow.", "r²SCAN+U can choose the wrong magnetic order, or give one to a crystal that really has none."], "caution": "Some of these results are doubtful; see the notes after them.", "values": {"neel_temperature_K": 32, "mean_field_temperature_K": 80, "curie_weiss_temperature_K": -82, "model_keeps_the_order": true, "magnon_bandwidth_meV": 11, "fastest_magnon_speed_km_per_s": 7.5, "slowest_magnon_speed_km_per_s": 0.3, "mean_spins_with_what_they_induce_μB": {"Fe": 4.0}, "chief_couplings": [{"pair": "Fe–Fe", "distance_Å": 5.07, "neighbours": 2, "spins": "opposed", "J_meV": -9.1}, {"pair": "Fe–Fe", "distance_Å": 5.25, "neighbours": 2, "spins": "opposed", "J_meV": -0.9}, {"pair": "Fe–Fe", "distance_Å": 5.35, "neighbours": 2, "spins": "opposed", "J_meV": -0.47}, {"pair": "Fe–Fe", "distance_Å": 5.96, "neighbours": 2, "spins": "parallel", "J_meV": -0.04}, {"pair": "Fe–Fe", "distance_Å": 6.89, "neighbours": 2, "spins": "parallel", "J_meV": -0.32}, {"pair": "Fe–Fe", "distance_Å": 7.13, "neighbours": 2, "spins": "parallel", "J_meV": 0.25}]}, "structure": {"cell": {"a": 5.069, "b": 6.894, "c": 7.125, "beta": 91.98}, "sites": [["Li", "2a", 0, 0, 0], ["Fe", "2e", 0.3154, 0.25, 0.2509], ["W", "2e", 0.4999, 0.25, 0.7635], ["O", "2e", 0.2446, 0.25, 0.9312], ["O", "2e", 0.3515, 0.25, 0.538], ["O", "4f", 0.2963, 0.5393, 0.2053], ["Cl", "2e", 0.8088, 0.25, 0.2245]], "relaxed_in": "r²SCAN+U (U = 2.5 eV on Fe and 3 eV on W)", "starting_structure": "a calculated one from the Materials Project"}, "ground_state": {"method": "r²SCAN+U", "program": "dft", "energy_above_hull_meV_per_atom": 26, "magnetic_order": "antiferromagnetic"}, "notes_on_the_results": {"notes": ["They are fitted to E = −Σ J e·e over pairs of unit vectors, so a positive J favours parallel spins. There are 7 couplings, out to 7.1 Å, which take in those of longer bonds. Of the couplings, 1 is too small to tell from none, and taken as none. The fit misses the energies by 0.01 meV per spin, where those energies span 21 meV per spin.", "All of one atom's couplings add up to: Fe +20.7 meV. In such a sum each counts as positive where it favours this order. In the model, parallel spins lie 21 meV per spin above this order, with the structure held.", "In the model this order is stable against every small turn, so no spiral, canting or other order lies lower.", "In one direction its order has next to no stiffness, since its layers or chains are hardly coupled or since couplings cancel, and a lone layer or chain of such spins never quite orders. So the Monte Carlo's figure is only an estimate: the temperature at which the order spreads across the finite sample that was simulated, or across one of its layers. Whether and where the real crystal orders would depend on its anisotropy and on quantum fluctuations, which are left out."]}, "run_times": {"this_property": ["r²SCAN+U single point, 15 runs (32 atoms, spin-polarised): from 8 s to 28 s (both of those: 24 k-points) on 16 vCPUs, summing to 5.1 min.", "r²SCAN+U single point, 2 runs (16 atoms, 40 k-points, spin-polarised): 18 to 25 s each on 4 vCPUs (Intel Xeon).", "UppASD, classical Heisenberg Monte Carlo temperature scan with the model's ground state and spin waves (4 spins and 24 couplings per cell, supercells of some thousands of spins): 30 s on 16 vCPUs (AMD EPYC).", "Together these used 93 vCPU-minutes."]}}